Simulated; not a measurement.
{"formula": "Sr2SnF8", "space_group": "Cm", "property": "electric field gradients and quadrupole couplings", "method": {"name": "r²SCAN", "program": "dft", "known_error": "In our tests on 74 crystals, 83 quadrupole couplings of various elements lay typically 10% from the measured ones, and within 25% four times in five, though small ones can be far off."}, "notes": ["The gradients are for atoms at rest. Vzz is the tensor's principal value of largest size. A coupling is the size of eQVzz/h, for the isotope's tabulated quadrupole moment Q (Stone, IAEA, INDC(NDS)-0833, 2021). A site's number counts its element's sites in the structure's order.", "Spin–orbit coupling is left out, which can move the gradients at and beside Sn. In our tests it moved some heavy elements' by next to nothing, and Bi's in Bi₂Se₃ by over half.", "The remaining notes are on the crystal's structure and ground state.", "The gap of a halide in r²SCAN is typically 25 to 35% too narrow, by our tests."], "structure": {"cell": {"a": 6.252, "b": 14.396, "c": 4.02, "beta": 125.55}, "sites": [["Sr", "4b", 0, 0.1691, 0], ["Sn", "2a", 0.4877, 0, 0.0624], ["F", "2a", 0.1696, 0, 0.0897], ["F", "2a", 0.6237, 0, 0.6804], ["F", "4b", 0.0042, 0.2716, 0.4955], ["F", "4b", 0.2699, 0.4039, 0.3077], ["F", "4b", 0.2839, 0.1106, 0.7415]], "relaxed_in": "r²SCAN", "starting_structure": "a calculated one from the Alexandria database"}, "values": {"sites": {"Sr": {"Vzz_1e21_V_per_m2": -6.9, "asymmetry": 0.39, "Vzz_axis": "at 32° to its shortest bond (to F)", "isotope": "87Sr", "quadrupole_coupling_size_MHz": 50.9, "highest_NQR_line_MHz": 8.37}, "Sn": {"Vzz_1e21_V_per_m2": 12.7, "asymmetry": 0.1}, "F1": {"Vzz_1e21_V_per_m2": 9.84, "asymmetry": 0.53}, "F2": {"Vzz_1e21_V_per_m2": 11.9, "asymmetry": 0.08}, "F3": {"Vzz_1e21_V_per_m2": 2.38, "asymmetry": 0.61}, "F4": {"Vzz_1e21_V_per_m2": 11.1, "asymmetry": 0.28}, "F5": {"Vzz_1e21_V_per_m2": 11.8, "asymmetry": 0.38}}}, "ground_state": {"method": "r²SCAN", "program": "dft", "energy_above_hull_meV_per_atom": 36, "magnetic_order": "none"}, "notes_on_the_results": {"notes": ["The remaining notes are on the crystal's structure and ground state.", "Another structure of this formula, one from Alexandria in space group C2/m, lies 28 meV per atom below the crystal."]}, "run_times": {"this_property": ["r²SCAN single point with electric field gradients (11 atoms, 270 k-points): 29 s on 4 vCPUs (Intel Xeon)."]}}